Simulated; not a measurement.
{"formula": "La2FeGeO6", "space_group": "P-1", "property": "infrared spectrum", "method": {"name": "r²SCAN+U (U = 2.5 eV on Fe), from the harmonic vibrations at Γ and the Born charges, with those charges from Berry phases, and with the electronic permittivity in HSE06", "program": "dft", "known_error": "In our tests of r²SCAN on 200 measured infrared and Raman lines of 41 crystals, half of the frequencies were within 1.6% and nine in ten within 7%, soft ones worst, but no intensity was compared with a measurement; none of those tests was on a magnet."}, "notes": ["In our tests HSE06's electronic permittivity was 5% below the measured one in MnO, and 7 to 25% below PBEsol+U's in four oxides.", "By symmetry, the optical modes are 12Ag, seen in Raman spectra alone; and 15Au, seen in infrared spectra alone.", "Only a few kinds of bond are examined in naming a mode's motion, so it may also stretch others.", "The lines are at their harmonic, transverse frequencies. Stability away from Γ wasn't calculated. Intensities are areas, averaged over directions and for a mole of the formula as it's written. A relative one has the largest as 100, and is null where symmetry forbids the line. Only the main shares of the kinetic energy are given.", "The remaining notes are on the crystal's structure and ground state.", "In our tests on oxides, the gap in r²SCAN with a U missed measured ones by 0.5 eV on average, and was about as often too wide as too narrow.", "r²SCAN+U can choose the wrong magnetic order, or give one to a crystal that really has none.", "With a U, an order of the d orbitals can distort a crystal far more than it really does."], "caution": "Some of these results are doubtful; see the notes after them.", "values": {"infrared_active_lines": 15, "strongest_line_cm-1": 369, "its_intensity_km_per_mol": 1674, "total_intensity_km_per_mol": 8637, "highest_polar_longitudinal_frequency_cm-1": 688, "lines": [{"frequency_cm-1": 49, "symmetry": "Ag", "relative_intensity": null, "raman_active": true, "kinetic_energy": "O 80%, La 20%"}, {"frequency_cm-1": 88, "symmetry": "Ag", "relative_intensity": null, "raman_active": true, "kinetic_energy": "O 70%, La 30%"}, {"frequency_cm-1": 117, "symmetry": "Ag", "relative_intensity": null, "raman_active": true, "kinetic_energy": "La 97%"}, {"frequency_cm-1": 124, "symmetry": "Au", "relative_intensity": 54, "raman_active": false, "kinetic_energy": "La 42%, O 40%"}, {"frequency_cm-1": 161, "symmetry": "Au", "relative_intensity": 29, "raman_active": false, "kinetic_energy": "La 39%, O 30%, Ge 15%"}, {"frequency_cm-1": 163, "symmetry": "Ag", "relative_intensity": null, "raman_active": true, "kinetic_energy": "La 71%, O 29%"}, {"frequency_cm-1": 163, "symmetry": "Au", "relative_intensity": 29, "raman_active": false, "kinetic_energy": "La 41%, O 28%, Ge 18%"}, {"frequency_cm-1": 174, "symmetry": "Ag", "relative_intensity": null, "raman_active": true, "kinetic_energy": "La 81%, O 19%"}, {"frequency_cm-1": 220, "symmetry": "Au", "relative_intensity": 27, "raman_active": false, "kinetic_energy": "Fe 76%, O 21%"}, {"frequency_cm-1": 241, "symmetry": "Au", "relative_intensity": 14, "raman_active": false, "kinetic_energy": "O 52%, Fe 46%"}, {"frequency_cm-1": 256, "symmetry": "Au", "relative_intensity": 24, "raman_active": false, "kinetic_energy": "O 56%, Fe 40%"}, {"frequency_cm-1": 270, "symmetry": "Au", "relative_intensity": 17, "raman_active": false, "kinetic_energy": "O 54%, Fe 27%, Ge 16%"}, {"frequency_cm-1": 286, "symmetry": "Au", "relative_intensity": 20, "raman_active": false, "kinetic_energy": "O 49%, Fe 29%, Ge 20%"}, {"frequency_cm-1": 293, "symmetry": "Ag", "relative_intensity": null, "raman_active": true, "kinetic_energy": "O 100%"}, {"frequency_cm-1": 340, "symmetry": "Au", "relative_intensity": 36, "raman_active": false, "kinetic_energy": "Ge 65%, O 27%"}, {"frequency_cm-1": 363, "symmetry": "Au", "relative_intensity": 97, "raman_active": false, "kinetic_energy": "O 51%, Ge 47%"}, {"frequency_cm-1": 369, "symmetry": "Au", "relative_intensity": 100, "raman_active": false, "kinetic_energy": "O 53%, Ge 45%"}, {"frequency_cm-1": 379, "symmetry": "Ag", "relative_intensity": null, "raman_active": true, "kinetic_energy": "O 99%"}, {"frequency_cm-1": 415, "symmetry": "Au", "relative_intensity": 11, "raman_active": false, "kinetic_energy": "O 95%"}, {"frequency_cm-1": 426, "symmetry": "Ag", "relative_intensity": null, "raman_active": true, "kinetic_energy": "O 100%"}, {"frequency_cm-1": 442, "symmetry": "Ag", "relative_intensity": null, "raman_active": true, "kinetic_energy": "O 100%"}, {"frequency_cm-1": 449, "symmetry": "Ag", "relative_intensity": null, "raman_active": true, "kinetic_energy": "O 100%", "motion": "stretches Ge–O"}, {"frequency_cm-1": 460, "symmetry": "Ag", "relative_intensity": null, "raman_active": true, "kinetic_energy": "O 100%"}, {"frequency_cm-1": 559, "symmetry": "Au", "relative_intensity": 26, "raman_active": false, "kinetic_energy": "O 95%", "motion": "stretches Ge–O"}, {"frequency_cm-1": 589, "symmetry": "Au", "relative_intensity": 16, "raman_active": false, "kinetic_energy": "O 96%", "motion": "stretches Ge–O"}, {"frequency_cm-1": 614, "symmetry": "Au", "relative_intensity": 16, "raman_active": false, "kinetic_energy": "O 96%", "motion": "stretches Ge–O"}, {"frequency_cm-1": 701, "symmetry": "Ag", "relative_intensity": null, "raman_active": true, "kinetic_energy": "O 100%", "motion": "stretches Ge–O"}]}, "structure": {"cell": {"a": 5.465, "b": 5.482, "c": 5.528, "alpha": 61.04, "beta": 61.32, "gamma": 62.14}, "sites": [["La", "2i", 0.2471, 0.254, 0.2508], ["Fe", "1a", 0, 0, 0], ["Ge", "1h", 0.5, 0.5, 0.5], ["O", "2i", 0.1965, 0.3205, 0.7311], ["O", "2i", 0.2572, 0.8053, 0.6619], ["O", "2i", 0.3405, 0.7145, 0.1913]], "relaxed_in": "r²SCAN+U (U = 2.5 eV on Fe)", "starting_structure": "a calculated one from the Alexandria database"}, "ground_state": {"method": "r²SCAN+U", "program": "dft", "energy_above_hull_meV_per_atom": 8, "magnetic_order": "antiferromagnetic"}, "notes_on_the_results": {"notes": ["The second strongest line, at 363 cm⁻¹, is 97% as strong as the strongest, so a small error could make them change places.", "The Born charges, as means over directions and each element's atoms, are 4.30 for La, 2.27 for Fe, 4.10 for Ge and −2.49 for O.", "The remaining notes are on the crystal's structure and ground state.", "The crystal's relaxation began in space group R-3 with 10 atoms in the primitive cell, and didn't keep that symmetry.", "The lowest calculated mixture of competing phases rests on the fitted energy of Fe, with which that metal's compounds are usually off by 0.1 eV for each of its atoms, and seldom by over 0.3. Alloys and other metal-rich compounds of Fe are left out in r²SCAN+U, and one of them might lower the mixture."]}, "run_times": {"this_property": ["r²SCAN+U finite-difference Γ-point phonons with their ground state (20 atoms, 64 k-points, spin-polarised): 1.9 h on 16 vCPUs (Intel Xeon).", "r²SCAN+U single point with Berry-phase polarisation, 31 runs (20 atoms, 120 k-points, spin-polarised): 28 s to 3.3 min each on 16 vCPUs, summing to 45 min.", "HSE06 single point (20 atoms, 24 k-points, spin-polarised): 4.7 min on 16 vCPUs (AMD EPYC).", "HSE06 DFPT permittivity and Born charges with their ground state (20 atoms, 24 k-points, further k-points of its own for the field's response, spin-polarised): 5.3 min on 32 vCPUs (Intel Xeon).", "Together these used 46 vCPU-hours."]}}